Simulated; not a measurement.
{"formula": "Sc4GeTeSe2", "space_group": "P2/m", "property": "optical response and colour of a metal", "method": {"name": "r²SCAN", "program": "dft", "known_error": "In our tests on 21 metals, its reflectance near 633 nm missed the measured one by 4 percentage points in the median, but by 19 to 28 in copper, TiN and AuAl₂, and in an earlier test by 38 in VN."}, "notes": ["The spectrum is that of independent particles, without local fields or spin–orbit coupling. The free electrons' damping isn't calculated, but taken as 0.1 eV. The transitions between bands are smeared by 0.1 eV, and their lifetimes, which would smooth peaks and dips, are left out.", "A reflectance is a flat surface's at normal incidence, and the colour is that of its mirror reflection in daylight. They and ε are means over polarisations. The film is free-standing and has that mean ε, and the sunlight is AM1.5G. The sphere is far smaller than the wavelength, and a value for a range is a mean over photon energy.", "The lowest plasmon is taken as the first energy at which ε₁ rises through zero with an ε₂ under 2, or under 5 if that zero is sharp. The strongest peak of energy loss can lie far higher. Over 8 eV ε₁ often grazes zero, so the plasmon can be many eV wide, and another zero could have counted. Its energy hasn't been tested against measurement."], "structure": {"cell": {"a": 6.821, "b": 3.934, "c": 6.917, "beta": 109.28}, "sites": [["Sc", "2m", 0.2591, 0, 0.7789], ["Sc", "2n", 0.2431, 0.5, 0.229], ["Ge", "1a", 0, 0, 0], ["Te", "1f", 0, 0.5, 0.5], ["Se", "1e", 0.5, 0.5, 0], ["Se", "1g", 0.5, 0, 0.5]], "relaxed_in": "r²SCAN", "starting_structure": "a calculated one from the Alexandria database"}, "values": {"unscreened_plasma_energy_of_free_electrons_eV": 3.6, "least_unscreened_plasma_energy_over_polarisations_eV": 2.83, "polarisation_of_plasmon_and_onset": "in the direction in which the crystal conducts best", "lowest_plasmon_eV": 17.52, "interband_onset_eV": null, "reflectance_percent": {"450 nm": 31, "550 nm": 37, "633 nm": 37, "650 nm": 37}, "permittivity_at_633_nm": {"ε1": 4.7, "ε2": 11}, "interband_ε2": {"0.5 eV": 7.4, "0.75 eV": 6.1, "1 eV": 11, "1.25 eV": 9.9, "1.5 eV": 9.2, "2 eV": 11, "3 eV": 7.0, "5 eV": 8.3}, "colour_CIELAB": {"L*": 67, "a*": 0, "b*": 7, "C*": 7}, "sunlight_absorbed_by_an_opaque_piece_percent": 59, "daylight_through_a_10_nm_film_percent": 42, "width_of_hyperbolic_range_eV": 0.17, "absorption_of_a_small_sphere_in_water_um2_per_um3": {"400 to 700 nm": 18, "700 to 1350 nm": 11}, "mean_interband_ε2_from_800_to_2500_nm": 8.7}, "ground_state": {"method": "r²SCAN", "program": "dft", "energy_above_hull_meV_per_atom": 37, "magnetic_order": "none"}, "notes_on_the_results": {"notes": ["The free electrons' plasma energy is 3.60 eV (4.1 at 7° from a, 3.8 along b and 2.8 nearly perpendicular to the ab plane). The plasmon is given for light polarised in the direction in which the crystal conducts best. That polarisation's ε₁ first rises through zero at 1.24 eV, but with an ε₂ of 6.4 that is too damped to count as a plasmon. The lowest zero that is sharp, or has little loss, is the plasmon at 17.52 eV.", "Up to 8 eV, the mean ε₂ of the transitions between bands has local peaks of 11 at 2.0 eV and 8.8 at 4.5 eV. For light polarised in the direction in which the crystal conducts best, the ε₂ of the transitions between bands is already over 1 at 0.3 eV, the lowest energy that is looked at, so no onset is given. A clear window, in which it stays under 1 just above the plasmon, is looked for only where the plasmon lies under 5 eV.", "At 633 nm, depending on the polarisation, the reflectance runs from 35 to 40%, a contrast of 5 points.", "Between 0.5 and 5 eV, a small sphere of it in water absorbs with its most prominent peak at 1.14 eV, where its cross-section for each volume is 13 μm² per μm³ and ε is −2.6 + 6.5i for the polarisation that absorbs most. By 5 eV that cross-section has risen further, to 46. The sphere's plasmon needs ε₁ near −3.5 and a small ε₂.", "From 0.76 eV to 0.93 eV the crystal is hyperbolic: ε₁ is negative for one polarisation and positive for another, and in both larger in size than ε₂. The loss matters least at 0.84 eV, where ε is −12 + 5.9i along b and 13 + 8.2i perpendicular to the ab plane. Its lower end is set by the positive ε₁, and just beyond it ε is 6.1 + 6.4i perpendicular to the ab plane. Its upper end is set by the positive ε₁, and just beyond it ε is 16 + 16i nearly perpendicular to the ab plane."]}, "run_times": {"this_property": ["r²SCAN single point with independent-particle optics (8 atoms, 336 k-points, 168-point k-mesh for the optics, 124 bands, k·p interpolation between the k-points): 1.8 min on 4 vCPUs (AMD EPYC)."]}}